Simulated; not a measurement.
{"material": "C49-TiSi₂ on α-Ga₂O₃(0001)", "family": "contacts to zinc oxide and gallium oxide", "design": {"semiconductor": "alpha-Ga2O3", "face": "(0001)", "contact": "C49-TiSi2"}, "name": "C49-TiSi₂ on α-Ga₂O₃(0001)", "semiconductor": "alpha-Ga2O3", "semiconductor_face": "(0001)", "contact": "C49-TiSi2", "contact_structure": "C49", "contact_space_group": "Cmcm", "spin": "none, so any magnetic order is left out", "terminating_element": null, "segregated_element": null, "method": "Periodic cells of alternating semiconductor and contact, each with two interfaces and its own orientation of the contact, which takes the strain. The learned potential PET-MAD chose each cell's endings and arrangement. Our DFT code then relaxed all but the semiconductor's middle in r²SCAN (PAW, 480 eV). A barrier joins r²SCAN's Fermi level to the bulk's HSE06 band edges through the electrostatic potential in that middle, with spin–orbit coupling in the valence edge. It and the interface energy are means of the cell's two interfaces. The interface energy is against the bulk semiconductor and the strained contact, whose strain energy is the learned potential's, at the chemical potentials given, which are in the middle of any range that is left free, and against the pure element for any added atoms. That with no reservoir has each cell at the potentials that favour it least, of those that the two crystals allow. A relaxation has settled once its forces are under 0.12 eV/Å and the next step promises under 0.03 eV, or once they are under 0.35 eV/Å and two steps have gained under 0.03 eV.", "check_against_measurements": {"summary": "This method failed its comparison with measurements on such contacts. Against published electron barriers of 28 contacts on ZnO and β-Ga₂O₃, it was 0.57 eV off (root mean square), and 0.28 eV too low on average. The difference between two contacts was 0.75 eV off, which is worse than the 0.25 eV of predicting none, as it makes barriers vary with the metal far more than measured ones do. Compounds and interface energies are unchecked. That comparison came before the search was made to favour stoichiometric faces, and a rerun of most of its cases was still worse than predicting none. The calculated gaps of ZnO and β-Ga₂O₃ are only 2.50 and 4.19 eV, against a measured 3.35 (as quoted in Allen's thesis, University of Canterbury, 2008) and 4.88 (as quoted by Mock et al., Physical Review B 96, 245205, 2017), so hole barriers are probably too low. So these values are this method's, and aren't known to be a real contact's.", "properties": {}}, "notes": ["every interface is clean and at 0 K; the search lets the outer 3 to 4 Å of each crystal mix, which for a reactive metal can take up most or all of the contact, as that may be only 11 Å thick", "the search is short and can miss the lowest arrangement, and the barriers have no image lowering or band bending", "the k-mesh is shifted to leave out the zone's centre, so states at a band's very edge aren't sampled; a negative barrier means that the Fermi level lies in the band, and its size is rough", "VASP supplied the band edges' small steps from the k-mesh to the true extrema, and the spin–orbit shift", "in choosing the cells, any more or less O than a stoichiometric face has was priced at whichever end of the semiconductor's range of chemical potentials favours it least"], "caution": "Some of these results are doubtful; see the notes after them.", "electron_barrier_eV": 0.43, "hole_barrier_eV": 4.2, "hse06_band_gap_eV": 4.62, "interface_energy_J_per_m2": -2.62, "interface_energy_with_no_reservoir_J_per_m2": 0.67, "values_are": "means over the cells", "cells_without_a_result": 0, "barrier_standard_error_eV": 0.31, "barrier_standard_error_is": "from the difference between a cell's two interfaces", "chemical_potentials_against_the_elements_eV": {"Ga": -2.59, "O": -1.72, "Ti": -0.83, "Si": -0.41}, "cells": [{"contact_face": "(010)", "contact_strains_percent": [3.4, -0.7], "area_angstrom2": 64.5, "formula": "Ga53O92Si50Ti31", "electron_barrier_eV": 0.43, "hole_barrier_eV": 4.2, "interface_energy_J_per_m2": -2.62, "rough_electron_barriers_at_the_semiconductors_upper_and_lower_faces_from_the_field_in_its_middle_eV": [0.74, 0.12], "depth_of_the_deepest_atom_whose_bonding_differs_from_the_bulks_angstrom": 3.8, "k_mesh": [6, 2, 1], "largest_force_eV_per_angstrom": 0.13, "relaxation_settled": true, "thickest_mixed_layer_angstrom": 0.9, "contact_atoms": 81, "contact_atoms_over_3.6_angstrom_from_the_semiconductors": 50, "structure_from_the_learned_potential": {"lattice_angstrom": [[4.984, 0.0, 0.0], [-2.492, 12.95, 0.0], [-1.108, -4.327, 40.617]], "species": ["Si", "Si", "Si", "Si", "Si", "Si", "Si", "Si", "Si", "Si", "O", "O", "Ti", "Ti", "Ti", "Ti", "Ti", "O", "O", "O", "O", "O", "O", "O", "O", "O", "Ga", "Ga", "Ga", "Ga", "Ga", "Ga", "O", "O", "O", "O", "O", "O", "O", "O", "O", "Ga", "Ga", "Ga", "Ga", "Ga", "Ga", "O", "O", "O", "O", "O", "O", "O", "O", "O", "Ga", "Ga", "Ga", "Ga", "Ga", "Ga", "O", "O", "O", "O", "O", "O", "O", "O", "O", "Ga", "Ga", "Ga", "Ga", "Ga", "Ga", "O", "O", "O", "O", "O", "O", "O", "O", "O", "Ga", "Ga", "Ga", "Ga", "Ga", "Ga", "O", "O", "O", "O", "O", "O", "O", "O", "O", "Ga", "Ga", "Ga", "Ga", "Ga", "Ga", "O", "O", "O", "O", "O", "O", "O", "O", "O", "Ga", "Ga", "Ga", "Ga", "Ga", "Ga", "O", "O", "O", "O", "O", "O", "O", "O", "O", "Ga", "Ga", "Ga", "Ga", "Ga", "Ga", "O", "O", "O", "O", "O", "O", "O", "O", "O", "Ga", "Ga", "Ga", "Ga", "Ga", "O", "O", "O", "O", "Ti", "O", "O", "O", "O", "O", "Ti", "Ti", "Ti", "Ti", "Ti", "Si", "Si", "Si", "Si", "Si", "Si", "Si", "Si", "Si", "Si", "Ti", "Ti", "Ti", "Ti", "Ti", "Si", "Si", "Si", "Si", "Si", "Si", "Si", "Si", "Si", "Si", "Ti", "Ti", "Ti", "Ti", "Ti", "Si", "Si", "Si", "Si", "Si", "Si", "Si", "Si", "Si", "Si", "Ti", "Ti", "Ti", "Ti", "Ti", "Si", "Si", "Si", "Si", "Si", "Si", "Si", "Si", "Si", "Si", "Ti", "Ti", "Ti", "Ti", "Ti"], "cartesian_positions_angstrom": [[0.68, 10.364, -14.862], [0.656, 0.081, -14.812], [3.034, 7.727, -14.839], [0.566, 7.797, -14.833], [-1.879, 10.218, -14.82], [0.71, 12.918, -14.797], [3.109, 5.184, -14.679], [0.655, 2.693, -14.62], [3.161, 2.6, -14.607], [0.614, 5.269, -14.625], [-1.662, 12.855, -13.138], [-1.635, 10.203, -13.164], [-0.706, 6.791, -12.808], [1.751, 8.81, -12.741], [4.466, 1.21, -12.564], [-0.189, 11.518, -12.555], [2.457, 4.161, -12.266], [0.721, 7.209, -11.651], [3.211, 0.122, -11.593], [1.069, 10.235, -11.623], [3.424, 5.651, -11.454], [3.436, 2.784, -11.385], [0.924, 4.309, -11.307], [3.063, 8.367, -11.303], [0.748, 1.648, -11.222], [-1.207, 11.403, -10.949], [2.541, 10.124, -10.374], [2.422, 1.408, -10.374], [0.123, 5.751, -10.357], [0.006, 2.878, -9.937], [2.58, 7.286, -9.826], [-0.076, 11.489, -9.468], [1.629, 5.83, -9.121], [-0.702, 4.442, -9.069], [-0.689, 7.05, -9.065], [3.981, 1.456, -9.053], [1.717, 11.427, -9.063], [1.715, 8.797, -9.043], [1.734, 2.789, -9.028], [1.719, 0.184, -8.942], [-0.997, 9.977, -8.881], [2.52, 4.328, -8.203], [4.938, 0.058, -8.139], [0.046, 8.581, -8.109], [2.477, 1.486, -7.544], [-0.008, 5.736, -7.529], [2.52, 10.041, -7.483], [3.24, 5.632, -6.805], [0.778, 7.3, -6.784], [0.995, 4.318, -6.802], [-1.727, 11.649, -6.782], [3.457, 0.008, -6.776], [3.265, 3.035, -6.778], [0.767, 9.95, -6.756], [0.739, 1.332, -6.756], [-1.502, 8.581, -6.732], [2.493, 7.17, -5.882], [0.002, 11.522, -5.883], [0.002, 2.891, -5.899], [2.495, 4.307, -5.318], [-0.007, 8.632, -5.276], [4.985, 0.012, -5.299], [-0.748, 4.201, -4.53], [1.733, 5.877, -4.527], [-0.973, 7.179, -4.511], [1.737, 8.505, -4.515], [-0.766, 10.206, -4.517], [1.519, 11.509, -4.52], [-0.753, 12.826, -4.516], [4.217, 1.574, -4.514], [1.516, 2.874, -4.524], [0.0, 5.755, -3.657], [2.492, 10.072, -3.657], [2.492, 1.439, -3.657], [2.492, 7.194, -3.064], [0.0, 11.511, -3.064], [0.0, 2.878, -3.064], [3.249, 8.761, -2.24], [0.757, 7.066, -2.24], [3.471, 5.755, -2.24], [3.249, 0.128, -2.24], [-1.736, 11.382, -2.24], [0.979, 10.072, -2.24], [0.757, 4.445, -2.24], [3.249, 2.75, -2.24], [0.979, 1.439, -2.24], [0.0, 8.633, -1.417], [0.0, 0.0, -1.417], [2.492, 4.316, -1.417], [0.0, 5.755, -0.823], [2.492, 10.072, -0.823], [2.492, 1.439, -0.823], [1.736, 5.627, 0.0], [-0.757, 7.322, 0.0], [1.513, 8.633, 0.0], [-0.757, 9.944, 0.0], [1.736, 11.639, 0.0], [-0.979, 12.95, 0.0], [4.228, 1.311, 0.0], [1.736, 3.006, 0.0], [4.005, 4.316, 0.0], [2.492, 7.194, 0.823], [0.0, 11.511, 0.823], [0.0, 2.878, 0.823], [0.0, 8.633, 1.417], [2.492, 12.95, 1.417], [2.492, 4.316, 1.417], [0.757, 10.2, 2.24], [3.249, 8.505, 2.24], [0.979, 7.194, 2.24], [0.757, 1.567, 2.24], [0.757, 12.821, 2.24], [-1.513, 11.511, 2.24], [3.249, 5.884, 2.24], [0.757, 4.188, 2.24], [3.471, 2.878, 2.24], [2.492, 10.072, 3.064], [2.492, 1.439, 3.064], [0.0, 5.755, 3.064], [2.492, 7.194, 3.657], [0.0, 11.511, 3.657], [0.0, 2.878, 3.657], [-0.773, 7.099, 4.484], [1.742, 8.763, 4.526], [-0.997, 10.078, 4.544], [1.728, 11.366, 4.53], [1.762, 0.116, 4.507], [4.025, 1.429, 4.552], [1.752, 2.74, 4.596], [-0.812, 4.398, 4.508], [1.479, 5.798, 4.481], [0.003, 8.641, 5.257], [2.525, 12.919, 5.264], [2.434, 4.384, 5.377], [2.454, 10.04, 5.941], [2.546, 1.384, 5.922], [-0.066, 5.778, 5.838], [0.954, 4.432, 6.647], [3.27, 5.601, 6.654], [0.765, 1.254, 6.744], [0.682, 9.93, 6.762], [-1.739, 11.613, 6.789], [0.651, 7.349, 6.761], [0.925, 12.868, 6.831], [-1.67, 8.547, 6.859], [3.305, 2.718, 7.128], [0.179, 2.97, 7.313], [2.359, 6.98, 7.4], [-0.034, 11.445, 7.684], [-2.496, 12.921, 8.059], [-0.149, 8.666, 8.084], [1.137, 2.814, 8.933], [-0.941, 10.196, 8.968], [1.461, 11.558, 9.063], [1.895, 6.32, 9.124], [2.968, 2.752, 9.152], [3.926, 4.276, 9.232], [1.438, 8.874, 9.232], [4.094, 1.206, 9.296], [1.487, 0.012, 9.321], [-0.674, 7.276, 9.301], [2.502, 10.178, 10.001], [3.437, 5.788, 10.072], [0.77, 1.644, 10.479], [0.932, 7.388, 10.48], [0.599, 12.771, 10.508], [2.099, 3.369, 12.184], [-0.419, 3.35, 12.307], [-0.512, 11.222, 12.395], [1.972, 11.248, 12.39], [2.101, 8.7, 12.393], [2.133, 6.043, 12.366], [-0.364, 6.053, 12.367], [-0.394, 8.66, 12.423], [4.471, 0.819, 12.528], [1.994, 0.83, 12.566], [3.276, 2.203, 14.398], [-1.744, 12.452, 14.453], [3.326, 7.358, 14.376], [0.826, 4.716, 14.297], [0.786, 9.948, 14.401], [3.309, 4.757, 14.969], [0.779, 2.148, 14.977], [-1.699, 9.917, 15.024], [0.827, 7.336, 14.956], [0.758, 12.524, 15.023], [2.038, 3.457, 16.537], [4.524, 0.866, 16.584], [2.043, 8.62, 16.578], [-0.425, 6.04, 16.542], [-0.457, 11.214, 16.602], [2.061, 6.036, 17.15], [-0.452, 3.457, 17.158], [2.035, 11.212, 17.188], [-0.442, 8.624, 17.17], [2.031, 0.862, 17.175], [0.8, 4.747, 19.119], [3.282, 2.156, 19.131], [0.802, 9.926, 19.146], [3.301, 7.336, 19.13], [-1.699, 12.514, 19.146], [3.292, 4.748, 19.148], [0.788, 2.158, 19.157], [-1.688, 9.928, 19.168], [0.813, 7.338, 19.155], [0.792, 12.517, 19.17], [2.027, 3.447, 21.114], [4.522, 0.851, 21.13], [2.067, 8.639, 21.13], [-0.434, 6.041, 21.112], [-0.449, 11.223, 21.146], [2.056, 6.047, 21.706], [-0.475, 3.436, 21.708], [2.043, 11.222, 21.758], [-0.417, 8.647, 21.728], [2.029, 0.85, 21.733], [0.782, 4.742, 23.247], [3.251, 2.152, 23.308], [0.812, 9.936, 23.342], [3.336, 7.342, 23.268], [-1.697, 12.514, 23.332], [0.876, 7.337, 23.909], [3.258, 4.759, 23.866], [0.796, 12.522, 23.984], [-1.683, 9.955, 23.977], [0.742, 2.111, 23.889]]}, "structure_relaxed_in_r2scan": {"lattice_angstrom": [[4.984, 0.0, 0.0], [-2.492, 12.95, 0.0], [-1.08, -4.346, 40.441]], "species": ["Si", "Si", "Si", "Si", "Si", "Si", "Si", "Si", "Si", "Si", "O", "O", "Ti", "Ti", "Ti", "Ti", "Ti", "O", "O", "O", "O", "O", "O", "O", "O", "O", "Ga", "Ga", "Ga", "Ga", "Ga", "Ga", "O", "O", "O", "O", "O", "O", "O", "O", "O", "Ga", "Ga", "Ga", "Ga", "Ga", "Ga", "O", "O", "O", "O", "O", "O", "O", "O", "O", "Ga", "Ga", "Ga", "Ga", "Ga", "Ga", "O", "O", "O", "O", "O", "O", "O", "O", "O", "Ga", "Ga", "Ga", "Ga", "Ga", "Ga", "O", "O", "O", "O", "O", "O", "O", "O", "O", "Ga", "Ga", "Ga", "Ga", "Ga", "Ga", "O", "O", "O", "O", "O", "O", "O", "O", "O", "Ga", "Ga", "Ga", "Ga", "Ga", "Ga", "O", "O", "O", "O", "O", "O", "O", "O", "O", "Ga", "Ga", "Ga", "Ga", "Ga", "Ga", "O", "O", "O", "O", "O", "O", "O", "O", "O", "Ga", "Ga", "Ga", "Ga", "Ga", "Ga", "O", "O", "O", "O", "O", "O", "O", "O", "O", "Ga", "Ga", "Ga", "Ga", "Ga", "O", "O", "O", "O", "Ti", "O", "O", "O", "O", "O", "Ti", "Ti", "Ti", "Ti", "Ti", "Si", "Si", "Si", "Si", "Si", "Si", "Si", "Si", "Si", "Si", "Ti", "Ti", "Ti", "Ti", "Ti", "Si", "Si", "Si", "Si", "Si", "Si", "Si", "Si", "Si", "Si", "Ti", "Ti", "Ti", "Ti", "Ti", "Si", "Si", "Si", "Si", "Si", "Si", "Si", "Si", "Si", "Si", "Ti", "Ti", "Ti", "Ti", "Ti", "Si", "Si", "Si", "Si", "Si", "Si", "Si", "Si", "Si", "Si", "Ti", "Ti", "Ti", "Ti", "Ti"], "cartesian_positions_angstrom": [[0.634, 10.318, -14.782], [0.631, 0.053, -14.736], [3.009, 7.714, -14.79], [0.527, 7.783, -14.773], [-1.859, 10.285, -14.769], [0.669, 12.937, -14.703], [3.072, 5.18, -14.619], [0.604, 2.669, -14.544], [3.098, 2.622, -14.494], [0.579, 5.232, -14.529], [-1.731, 12.83, -13.065], [-1.789, 10.17, -13.116], [-0.789, 6.777, -12.788], [1.615, 8.781, -12.634], [4.41, 1.186, -12.512], [-0.27, 11.48, -12.571], [2.457, 4.19, -12.203], [0.712, 7.201, -11.589], [3.166, 0.088, -11.509], [0.974, 10.232, -11.491], [3.388, 5.68, -11.332], [3.419, 2.796, -11.301], [0.912, 4.293, -11.183], [3.014, 8.396, -11.22], [0.705, 1.629, -11.148], [-1.292, 11.423, -10.926], [2.533, 10.104, -10.363], [2.386, 1.4, -10.36], [0.123, 5.784, -10.35], [-0.005, 2.905, -9.933], [2.573, 7.259, -9.812], [-0.046, 11.479, -9.577], [1.602, 5.835, -9.031], [-0.708, 4.448, -8.992], [-0.702, 7.054, -9.002], [3.974, 1.461, -8.988], [1.711, 11.405, -8.986], [1.737, 8.78, -8.951], [1.719, 2.778, -8.956], [1.74, 0.152, -8.9], [-0.971, 10.003, -8.845], [2.52, 4.324, -8.194], [4.952, 0.052, -8.157], [0.043, 8.593, -8.102], [2.491, 1.478, -7.549], [-0.002, 5.739, -7.536], [2.515, 10.047, -7.497], [3.251, 5.629, -6.751], [0.762, 7.305, -6.728], [0.994, 4.328, -6.748], [-1.736, 11.642, -6.728], [3.471, 0.012, -6.726], [3.261, 3.028, -6.726], [0.776, 9.942, -6.695], [0.752, 1.324, -6.72], [-1.504, 8.597, -6.688], [2.492, 7.175, -5.885], [0.002, 11.522, -5.891], [0.008, 2.888, -5.904], [2.498, 4.31, -5.322], [-0.004, 8.636, -5.283], [4.984, 0.008, -5.313], [-0.752, 4.196, -4.494], [1.74, 5.879, -4.492], [-0.975, 7.186, -4.479], [1.733, 8.498, -4.476], [-0.76, 10.204, -4.479], [1.514, 11.514, -4.483], [-0.757, 12.823, -4.485], [4.227, 1.573, -4.481], [1.515, 2.88, -4.491], [0.0, 5.755, -3.657], [2.492, 10.072, -3.657], [2.492, 1.439, -3.657], [2.492, 7.194, -3.064], [0.0, 11.511, -3.064], [0.0, 2.878, -3.064], [3.249, 8.761, -2.24], [0.757, 7.066, -2.24], [3.471, 5.755, -2.24], [3.249, 0.128, -2.24], [-1.736, 11.382, -2.24], [0.979, 10.072, -2.24], [0.757, 4.445, -2.24], [3.249, 2.75, -2.24], [0.979, 1.439, -2.24], [0.0, 8.633, -1.417], [0.0, 0.0, -1.417], [2.492, 4.316, -1.417], [0.0, 5.755, -0.823], [2.492, 10.072, -0.823], [2.492, 1.439, -0.823], [1.736, 5.627, 0.0], [-0.757, 7.322, 0.0], [1.513, 8.633, 0.0], [-0.757, 9.944, 0.0], [1.736, 11.639, 0.0], [-0.979, 12.95, 0.0], [4.228, 1.311, 0.0], [1.736, 3.006, 0.0], [4.005, 4.316, 0.0], [2.492, 7.194, 0.823], [0.0, 11.511, 0.823], [0.0, 2.878, 0.823], [0.0, 8.633, 1.417], [2.492, 12.95, 1.417], [2.492, 4.316, 1.417], [0.757, 10.2, 2.24], [3.249, 8.505, 2.24], [0.979, 7.194, 2.24], [0.757, 1.567, 2.24], [0.757, 12.821, 2.24], [-1.513, 11.511, 2.24], [3.249, 5.884, 2.24], [0.757, 4.188, 2.24], [3.471, 2.878, 2.24], [2.492, 10.072, 3.064], [2.492, 1.439, 3.064], [0.0, 5.755, 3.064], [2.492, 7.194, 3.657], [0.0, 11.511, 3.657], [0.0, 2.878, 3.657], [-0.754, 7.123, 4.426], [1.737, 8.784, 4.484], [-0.998, 10.086, 4.502], [1.729, 11.386, 4.494], [1.745, 0.116, 4.479], [4.01, 1.41, 4.464], [1.741, 2.735, 4.526], [-0.792, 4.43, 4.451], [1.511, 5.778, 4.469], [-0.004, 8.652, 5.244], [2.511, 12.961, 5.253], [2.517, 4.288, 5.517], [2.441, 10.083, 5.923], [2.508, 1.438, 5.922], [-0.005, 5.773, 5.791], [0.962, 4.444, 6.658], [3.32, 5.678, 6.594], [0.718, 1.323, 6.734], [0.679, 9.976, 6.716], [-1.762, 11.662, 6.724], [0.675, 7.394, 6.694], [0.889, 12.913, 6.79], [-1.648, 8.59, 6.782], [3.314, 2.902, 6.788], [0.099, 3.069, 7.441], [2.382, 7.031, 7.308], [-0.068, 11.492, 7.663], [-2.53, 12.974, 8.012], [-0.128, 8.706, 8.047], [1.245, 2.77, 8.962], [-0.965, 10.216, 8.872], [1.45, 11.574, 8.999], [1.965, 6.391, 9.026], [2.997, 2.817, 9.586], [3.977, 4.289, 9.021], [1.437, 8.917, 9.199], [4.039, 1.264, 9.226], [1.439, -0.033, 9.273], [-0.59, 7.276, 9.212], [2.507, 10.207, 9.973], [3.506, 5.803, 9.919], [0.764, 1.545, 10.432], [1.007, 7.402, 10.4], [0.619, 12.705, 10.465], [2.025, 3.308, 12.096], [-0.502, 3.233, 12.161], [-0.56, 11.186, 12.306], [1.943, 11.207, 12.36], [2.075, 8.692, 12.341], [2.133, 6.005, 12.256], [-0.371, 6.07, 12.279], [-0.425, 8.638, 12.313], [4.436, 0.741, 12.491], [1.96, 0.777, 12.511], [3.256, 2.149, 14.325], [-1.758, 12.418, 14.419], [3.308, 7.311, 14.305], [0.797, 4.681, 14.188], [0.757, 9.892, 14.352], [3.282, 4.714, 14.864], [0.759, 2.104, 14.874], [-1.721, 9.873, 14.937], [0.808, 7.295, 14.85], [0.737, 12.477, 14.933], [2.012, 3.42, 16.446], [4.502, 0.827, 16.494], [2.024, 8.573, 16.495], [-0.447, 5.999, 16.437], [-0.48, 11.173, 16.532], [2.037, 5.997, 17.056], [-0.474, 3.42, 17.062], [2.012, 11.173, 17.096], [-0.461, 8.582, 17.079], [2.011, 0.83, 17.082], [0.775, 4.712, 19.034], [3.258, 2.119, 19.043], [0.778, 9.888, 19.06], [3.277, 7.3, 19.044], [-1.724, 12.478, 19.06], [3.268, 4.707, 19.044], [0.767, 2.12, 19.056], [-1.715, 9.885, 19.07], [0.784, 7.298, 19.054], [0.771, 12.478, 19.07], [2.007, 3.412, 21.018], [4.502, 0.82, 21.033], [2.033, 8.6, 21.032], [-0.466, 6.008, 21.019], [-0.47, 11.189, 21.044], [2.028, 6.015, 21.598], [-0.495, 3.4, 21.602], [2.023, 11.186, 21.65], [-0.448, 8.615, 21.638], [2.014, 0.817, 21.629], [0.752, 4.706, 23.153], [3.239, 2.113, 23.216], [0.792, 9.904, 23.252], [3.31, 7.306, 23.192], [-1.718, 12.478, 23.232], [0.844, 7.31, 23.807], [3.23, 4.706, 23.738], [0.781, 12.489, 23.858], [-1.7, 9.926, 23.856], [0.732, 2.08, 23.758]]}}], "notes_on_the_results": {"notes": ["in cell 1 one or more of the contact's atoms have at least four O neighbours, as in their oxide, which the mixed layer's thickness can miss; the barrier is that of this reacted interface", "in cell 1 the two interfaces together hold much more O than the semiconductor's formula gives, as the search could add and remove atoms; a real contact with less O to draw on could have another barrier", "at electron barriers under 0.27 eV the Fermi level is inside r²SCAN's own conduction band, whose electrons may hold the barrier up", "a negative interface energy may mean that the two crystals gain by reacting, or may come from where a free chemical potential was put in its range. The barrier is that of the arrangements found, and another search could give a different one", "the search could add or remove atoms at the chemical potentials given, as if from a reservoir, and the interface energy includes what that gained; had the two crystals been their only source, with pure elements left over, the same cells would give 0.67 J/m², or less if those elements reacted in turn"]}, "run_times": ["structure search with the learned potential PET-MAD (226 atoms): 1,382 s on 16 vCPUs (AMD EPYC).", "r²SCAN relaxation in our DFT code (226 atoms): 700 s on 16 vCPUs (AMD EPYC).", "r²SCAN single point in our DFT code (226 atoms): 1,185 s on 16 vCPUs (AMD EPYC)."]}